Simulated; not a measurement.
{"material": "amorphous SiO₂/largely crystalline HfO₂ with an oxide layer of 75% Ac and 25% Ce", "family": "dipole layers between amorphous silica and largely crystalline hafnia", "design": {"dopant": "Ac", "codopant": "Ce", "share": 25}, "added_cations_1e14_per_cm2": {"Ac": 5.44, "Ce": 1.81}, "method": "Learned potentials made this structure. NEP89 quenched the two films, and PET-MAD relaxed them, and then, with every mass set to 25 u, melted the middle of the stack at 5000 K, held it at 3200 K for 4.5 ps, cooled it to 1400 K in 9 ps and then to 100 K, and relaxed it. r²SCAN at 500 eV (PAW, Γ point, dipole correction) then relaxed it for up to 12 steps, towards 0.12 eV/Å. Atoms tagged 0 stayed where the potentials put them, and those tagged 2 moved as one body. The undoped stacks' and crystalline oxides' values were calculated beforehand in the DFT code, with the same PAW files. A threshold shift is the vacuum step of a blank, which is the same stack with a layer of HfO₂, less this stack's.", "check_against_measurements": "This method missed its check: for six elements, differences between mean shifts were 0.32 V off, where 0.25 was allowed and predicting no change gives 0.44. That supports a large change's direction, and not its size. The other quantities are unchecked. No measured shift was compared for Ac. No measured shift was compared for Ce.", "limits": "There is no silicon channel, gate metal or fixed charge, and the layer was put at the interface by hand. The potentials have no explicit long-range electrostatics. PET-MAD's energies favour large dipoles more than r²SCAN's do, so it probably exaggerates differences between layers. The slab's free faces can set its gap. The melt's height is fixed by an assumed volume for each oxide, which the added thickness mostly repeats.", "note": "This is one small glass. Its step scatters from glass to glass by 0.6 to 1.2 V, depending on the layer, so only the mean of many is a prediction. A state's shares are as the DFT code divides it among the atoms, and another division would give other shares.", "zero_of_the_shifts": "The blank only adds HfO₂ to HfO₂, which should shift nothing, yet its vacuum step lies 0.26 ± 0.05 V from that of the stack with no layer, for an unknown cause. So the zero of these shifts is unsure by about that much, and those from the blank were mostly more negative than the measured ones.", "threshold_shift_of_all_cells_V": {"mean": -0.518, "standard_error": 0.067, "cells": 126, "mean_from_the_stack_with_no_layer": -0.249}, "r2SCAN": {"vacuum_step_hafnia_less_silica_eV": -2.116, "slab_gap_eV": 0.998, "highest_filled_state_shares": {"O": 0.91, "Si": 0.03, "Hf": 0.0, "Ac": 0.06, "Ce": 0.0}, "lowest_empty_state_shares": {"O": 0.04, "Si": 0.0, "Hf": 0.0, "Ac": 0.0, "Ce": 0.96}, "threshold_shift_V": 0.472, "largest_force_left_eV_per_angstrom": 0.352, "dopants": {"Ac": {"effective_coordination_number": 5.32, "oxygen_bond_angstrom": 2.499, "share_of_its_oxygens_on_Si": 0.45, "share_of_its_oxygens_on_Hf": 0.66}, "Ce": {"effective_coordination_number": 3.95, "oxygen_bond_angstrom": 2.176, "share_of_its_oxygens_on_Si": 0.22, "share_of_its_oxygens_on_Hf": 0.78}}, "Si_O_Si_bridges": 39, "oxygens_on_one_Si": 18, "O_O_bonds": 0}, "structure_from_the_learned_potentials": {"cell_angstrom": [10.5, 10.5, 30.0], "elements": "O O O O O O Si Si Si O O O Si O Si Si Si Si O O O O O Si O O O Si O O Si O O O Si O O O Si O O Si O O O O O Si Si O Si O O O O O Si O O Si O Si O Si Si Si O O Si O O O O Hf Hf O Hf Hf O O Hf O O O Hf O O O O O O O Hf O Hf O O O O O Hf Hf O O O Hf Hf Hf O Hf O Hf O O O Hf O Hf O O O O O Hf O O O O O Hf O O Hf O Hf O O O Hf O O Hf Hf O Ac O Ce O Ac Ac O O Ac O O O Ac O O O O Ac Ce O O", "tags": "110011000000110100011000011101011011011011000001000010111000010101010111122221121222212121222121212221222112111121121212212111122212111111112212111111111111111111111", "positions_angstrom": [[0.634, 5.328, 12.249], [2.876, 5.991, 10.944], [2.245, 6.961, 6.094], [9.739, 0.756, 5.307], [0.132, 1.251, 10.807], [7.648, 10.158, 9.801], [4.377, 3.445, 6.875], [8.325, 4.834, 6.656], [2.793, 5.748, 7.022], [3.972, 4.904, 6.243], [1.731, 2.239, 8.946], [9.006, 8.667, 5.635], [3.727, 9.03, 17.416], [7.991, 0.763, 14.016], [6.05, 4.673, 8.884], [7.087, 2.068, 13.956], [5.438, 9.182, 6.712], [8.047, 7.608, 6.432], [8.058, 1.578, 7.078], [2.046, 2.917, 11.482], [4.138, 8.071, 10.48], [2.16, 9.079, 7.845], [0.265, 2.458, 6.884], [9.608, 6.411, 8.667], [4.755, 3.789, 8.436], [6.917, 3.974, 10.097], [6.492, 8.212, 11.853], [0.911, 10.354, 11.2], [3.973, 8.956, 6.036], [8.653, 4.492, 12.053], [6.451, 1.424, 6.956], [6.919, 2.604, 12.431], [2.906, 5.106, 13.448], [10.213, 9.863, 7.514], [9.929, 4.935, 11.19], [10.45, 3.78, 10.2], [1.187, 9.284, 5.437], [5.422, 5.967, 9.648], [4.35, 2.221, 15.218], [9.506, 5.06, 7.768], [9.476, 6.179, 10.259], [2.141, 6.106, 12.395], [5.422, 9.258, 8.355], [1.712, 4.614, 7.494], [3.032, 2.526, 6.762], [6.487, 8.022, 6.305], [5.645, 2.652, 6.244], [3.937, 6.616, 9.833], [9.346, 2.083, 6.218], [3.34, 6.514, 8.335], [2.411, 8.58, 6.309], [6.914, 4.845, 7.502], [2.423, 0.026, 11.612], [8.411, 7.38, 8.041], [0.546, 9.354, 9.99], [0.117, 9.778, 12.488], [0.99, 2.544, 10.34], [0.404, 7.352, 8.438], [8.251, 6.157, 5.719], [1.647, 2.975, 7.516], [6.047, 0.08, 6.152], [5.037, 8.911, 11.527], [5.942, 1.275, 8.489], [7.093, 4.081, 11.72], [10.173, 9.781, 5.893], [6.137, 10.383, 9.349], [8.738, 3.546, 5.734], [5.308, 10.348, 10.798], [0.667, 8.96, 8.458], [5.631, 1.464, 14.545], [1.773, 7.44, 13.193], [3.064, 2.001, 14.274], [7.449, 3.179, 15.096], [2.069, 4.369, 23.16], [9.066, 4.363, 23.166], [0.317, 0.227, 22.869], [0.323, 6.952, 24.262], [10.485, 9.666, 16.941], [9.736, 6.996, 19.986], [7.32, 5.478, 22.882], [1.919, 3.362, 13.351], [7.32, 0.229, 22.876], [5.572, 5.809, 24.693], [0.302, 2.949, 22.678], [3.819, 1.699, 24.261], [9.194, 4.411, 21.05], [2.067, 0.559, 24.679], [5.344, 3.404, 18.201], [5.566, 2.997, 24.646], [2.643, 1.684, 19.724], [2.078, 8.252, 24.625], [3.836, 8.201, 22.673], [0.314, 1.701, 24.261], [5.39, 7.286, 20.274], [3.827, 6.954, 24.261], [7.381, 7.973, 18.676], [9.073, 8.25, 24.639], [9.009, 9.377, 20.97], [2.073, 5.812, 24.685], [2.061, 2.999, 24.628], [5.573, 9.614, 23.157], [3.881, 0.301, 20.596], [9.069, 0.554, 24.686], [3.822, 0.229, 22.867], [5.577, 8.251, 24.636], [7.197, 8.52, 20.603], [6.584, 4.219, 16.764], [5.572, 4.363, 23.169], [4.144, 1.352, 16.571], [3.885, 3.41, 19.645], [2.282, 4.5, 20.895], [8.88, 6.372, 18.119], [5.564, 0.554, 24.684], [2.578, 3.284, 17.765], [2.171, 9.697, 21.094], [7.316, 1.7, 24.268], [5.324, 8.904, 17.014], [9.068, 9.613, 23.159], [5.129, 1.855, 20.288], [9.076, 5.807, 24.69], [3.827, 2.95, 22.68], [10.29, 4.899, 18.531], [3.824, 5.476, 22.876], [2.483, 1.191, 17.747], [5.507, 6.019, 16.416], [5.178, 4.518, 20.999], [8.704, 10.341, 17.071], [9.06, 2.997, 24.644], [7.315, 2.947, 22.683], [2.071, 9.618, 23.153], [0.76, 9.527, 18.768], [0.319, 5.475, 22.876], [3.708, 6.267, 20.834], [5.717, 9.781, 20.979], [0.348, 5.297, 20.395], [7.016, 5.442, 18.533], [4.72, 3.746, 15.567], [7.805, 2.745, 17.714], [5.564, 6.976, 18.214], [3.463, 7.487, 17.759], [0.317, 8.2, 22.676], [7.325, 6.954, 24.268], [0.481, 8.634, 20.474], [7.326, 8.198, 22.678], [8.295, 9.842, 12.016], [8.418, 7.509, 13.909], [10.186, 7.001, 14.786], [4.445, 8.854, 13.05], [9.97, 3.281, 16.364], [6.667, 0.61, 16.941], [9.856, 7.66, 17.003], [0.356, 8.989, 15.075], [7.202, 3.322, 20.11], [6.142, 5.112, 12.468], [1.214, 5.361, 15.898], [3.944, 5.472, 18.971], [6.092, 6.895, 13.823], [8.471, 5.346, 16.364], [2.579, 9.73, 16.529], [1.796, 6.981, 20.538], [3.777, 10.088, 18.694], [2.346, 9.756, 13.825], [3.059, 5.205, 16.728], [0.262, 3.051, 14.199], [0.728, 1.168, 16.886]]}, "structure_after_r2SCAN": {"cell_angstrom": [10.5, 10.5, 30.0], "elements": "O O O O O O Si Si Si O O O Si O Si Si Si Si O O O O O Si O O O Si O O Si O O O Si O O O Si O O Si O O O O O Si Si O Si O O O O O Si O O Si O Si O Si Si Si O O Si O O O O Hf Hf O Hf Hf O O Hf O O O Hf O O O O O O O Hf O Hf O O O O O Hf Hf O O O Hf Hf Hf O Hf O Hf O O O Hf O Hf O O O O O Hf O O O O O Hf O O Hf O Hf O O O Hf O O Hf Hf O Ac O Ce O Ac Ac O O Ac O O O Ac O O O O Ac Ce O O", "tags": "110011000000110100011000011101011011011011000001000010111000010101010111122221121222212121222121212221222112111121121212212111122212111111112212111111111111111111111", "positions_angstrom": [[0.642, 5.279, 12.233], [2.884, 5.897, 10.832], [2.245, 6.961, 6.094], [9.739, 0.756, 5.307], [0.096, 1.222, 10.71], [7.723, 10.124, 9.571], [4.377, 3.445, 6.875], [8.325, 4.834, 6.656], [2.793, 5.748, 7.022], [3.972, 4.904, 6.243], [1.731, 2.239, 8.946], [9.006, 8.667, 5.635], [3.966, 8.694, 17.179], [7.381, 0.225, 13.821], [6.05, 4.673, 8.884], [6.776, 1.716, 13.592], [5.438, 9.182, 6.712], [8.047, 7.608, 6.432], [8.058, 1.578, 7.078], [1.938, 2.855, 11.59], [4.133, 8.044, 10.467], [2.16, 9.079, 7.845], [0.265, 2.458, 6.884], [9.608, 6.411, 8.667], [4.755, 3.789, 8.436], [6.965, 3.942, 10.031], [6.567, 7.98, 11.701], [0.927, 10.368, 11.148], [3.973, 8.956, 6.036], [8.666, 4.466, 12.016], [6.451, 1.424, 6.956], [7.229, 2.32, 12.152], [2.951, 5.076, 13.35], [10.213, 9.863, 7.514], [9.932, 4.905, 11.154], [10.47, 3.779, 10.152], [1.187, 9.284, 5.437], [5.448, 5.964, 9.652], [4.27, 2.106, 14.929], [9.506, 5.06, 7.768], [9.497, 6.183, 10.262], [2.197, 6.035, 12.282], [5.422, 9.258, 8.355], [1.712, 4.614, 7.494], [3.032, 2.526, 6.762], [6.487, 8.022, 6.305], [5.645, 2.652, 6.244], [3.96, 6.6, 9.803], [9.346, 2.083, 6.218], [3.34, 6.514, 8.335], [2.411, 8.58, 6.309], [6.914, 4.845, 7.502], [2.467, 0.01, 11.429], [8.411, 7.38, 8.041], [0.455, 9.315, 10.0], [0.193, 9.866, 12.5], [0.98, 2.518, 10.343], [0.404, 7.352, 8.438], [8.251, 6.157, 5.719], [1.647, 2.975, 7.516], [6.047, 0.08, 6.152], [5.15, 8.774, 11.49], [5.942, 1.275, 8.489], [7.168, 3.894, 11.647], [10.173, 9.781, 5.893], [6.178, 10.365, 9.305], [8.738, 3.546, 5.734], [5.495, 10.234, 10.826], [0.667, 8.96, 8.458], [5.135, 1.573, 13.666], [1.783, 7.39, 13.001], [2.697, 2.037, 14.511], [7.174, 2.533, 14.961], [2.193, 3.999, 22.969], [9.19, 3.992, 22.975], [0.441, -0.143, 22.677], [0.447, 6.582, 24.07], [10.687, 9.307, 16.801], [9.848, 6.613, 19.804], [7.444, 5.108, 22.69], [1.718, 3.432, 13.423], [7.444, -0.142, 22.684], [5.696, 5.438, 24.501], [0.426, 2.579, 22.486], [3.943, 1.329, 24.07], [9.324, 4.042, 20.87], [2.191, 0.189, 24.487], [5.417, 3.102, 18.056], [5.69, 2.627, 24.455], [2.807, 1.301, 19.45], [2.202, 7.882, 24.433], [3.96, 7.831, 22.482], [0.438, 1.33, 24.069], [5.524, 6.944, 20.104], [3.951, 6.584, 24.07], [7.537, 7.613, 18.483], [9.197, 7.879, 24.447], [9.141, 9.026, 20.791], [2.197, 5.442, 24.493], [2.185, 2.629, 24.436], [5.697, 9.244, 22.966], [4.016, -0.064, 20.374], [9.193, 0.184, 24.495], [3.946, -0.142, 22.675], [5.701, 7.88, 24.445], [7.339, 8.162, 20.404], [6.671, 3.812, 16.577], [5.696, 3.993, 22.978], [4.457, 1.072, 16.185], [3.997, 3.056, 19.501], [2.396, 4.113, 20.721], [8.998, 5.995, 17.91], [5.688, 0.184, 24.493], [2.724, 2.968, 17.546], [2.295, 9.348, 20.903], [7.44, 1.33, 24.077], [5.546, 8.519, 16.763], [9.192, 9.243, 22.968], [5.218, 1.529, 20.201], [9.2, 5.437, 24.499], [3.951, 2.58, 22.489], [10.455, 4.549, 18.34], [3.948, 5.106, 22.685], [2.803, 0.882, 17.442], [5.652, 5.683, 16.267], [5.285, 4.192, 20.823], [8.994, 10.146, 16.978], [9.184, 2.627, 24.453], [7.439, 2.577, 22.492], [2.195, 9.248, 22.962], [0.958, 8.951, 18.566], [0.443, 5.105, 22.684], [3.862, 5.914, 20.661], [5.856, 9.419, 20.792], [0.469, 4.934, 20.221], [7.147, 5.084, 18.388], [4.703, 3.576, 15.424], [7.898, 2.383, 17.505], [5.736, 6.62, 18.045], [3.628, 7.164, 17.53], [0.441, 7.83, 22.484], [7.449, 6.584, 24.077], [0.618, 8.23, 20.307], [7.45, 7.828, 22.487], [8.397, 9.639, 11.723], [8.571, 7.276, 13.797], [10.342, 6.744, 14.544], [4.576, 8.677, 13.016], [10.132, 2.861, 16.388], [6.932, 0.165, 16.347], [9.922, 7.291, 16.749], [0.557, 8.668, 14.947], [7.333, 2.913, 19.872], [6.142, 4.727, 12.525], [1.411, 4.938, 15.641], [4.009, 5.152, 18.798], [6.17, 6.672, 13.729], [8.539, 4.888, 16.222], [2.868, 9.441, 16.28], [1.921, 6.595, 20.413], [4.023, 9.759, 18.452], [2.45, 9.704, 13.668], [3.22, 4.886, 16.6], [-0.021, 3.086, 14.087], [0.996, 0.757, 16.751]]}, "run_times": ["melt and quench of 2 cells with the learned potential PET-MAD, 64 runs (165 atoms): 2,107 to 7,137 s each on 4 vCPUs (AMD EPYC, Intel Xeon).", "r²SCAN relaxation, 128 runs (165 atoms): 450 to 18,720 s each on 16 vCPUs (AMD EPYC, Intel Xeon).", "HSE06 single point, 4 runs (165 atoms): 809 to 3,202 s each on 16 vCPUs (AMD EPYC, Intel Xeon)."]}